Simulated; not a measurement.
{"series": "The ions of Ni(OH)₂₋ₙ(acac)ₙ, in the gas", "what_changes": "the number of OH ligands that acac replaces, n", "about": "These values are gathered from the members' own records, and the series may have further members that aren't given here. A pair of members is compared in the methods that have both. The methods disagree on it if two put it in opposite orders, each by more than any stated margin, and it's otherwise too close to tell if one is within that margin. Signs are counted likewise. A percentage is null where the mean size is within the margin. Agreement between methods doesn't show that they're right.", "quantities": [{"quantity": "the vertical ionisation energy, in eV", "methods_and_checks": ["Single points in PySCF, in a triple-zeta basis with diffuse functions (quadruple zeta for CCSD(T)), on ωB97X-D3(BJ) structures, with a shared spin–orbit shift and, unless the value is vertical, zero-point energy. A member may never have been made. The check that follows covers only the members that are marked as within it. On 24 measured vertical ionisation energies of transition metals' compounds (d⁰ and d¹⁰ halides and oxides, metallocenes and two carbonyls), ωB97M-V is off by a mean of 0.22 eV (2.3%), which passes the limit of 5% that was set beforehand, as do its trends."], "members": [{"member": "Ni(OH)2", "note": "In B2GP-PLYP-D3(BJ), Ni(OH)2⁺ at the neutral's structure slid away from the electronic state that it started in.", "ωB97M-V": 10.58, "PBE0-D3(BJ)": 10.25, "r²SCAN-D4": 9.98, "B2GP-PLYP-D3(BJ)": 10.9, "CCSD(T)": 10.71}, {"member": "Ni(OH)(acac)", "note": "In ωB97M-V, Ni(OH)(acac)⁺ at the neutral's structure is a mixture of spins (⟨S²⟩ is 1.73, against 0.75 for a pure doublet), and no energy is corrected for that. In r²SCAN-D4, Ni(OH)(acac)⁺ at the neutral's structure slid away from the electronic state that it started in.", "ωB97M-V": 8.92, "PBE0-D3(BJ)": 8.82, "r²SCAN-D4": 8.21, "B2GP-PLYP-D3(BJ)": 9.02}, {"member": "Ni(acac)2", "note": "The methods disagree on the spin of Ni(acac)2: the triplet is lower in B2GP-PLYP-D3(BJ), by up to 0.16 eV. The relaxed Ni(acac)2 is taken as the singlet in every method. ωB97M-V lies 0.31 eV outside the other functionals' range for this value, so the main value is unsure. In smaller compounds of transition metals where it did so, CCSD(T) usually lay towards the others. Its own record has more doubts.", "ωB97M-V": 8.03, "PBE0-D3(BJ)": 7.62, "r²SCAN-D4": 7.04, "B2GP-PLYP-D3(BJ)": 7.72}], "agreement": {"margin": 0.05, "all methods": {"on_each_member's_sign": {"agree": 3, "disagree": 0}, "on_each_pair's_order": {"agree": 3, "disagree": 0}}, "PBE0-D3(BJ) against ωB97M-V": {"on_each_member's_sign": {"agree": 3, "disagree": 0}, "on_each_pair's_order": {"agree": 3, "disagree": 0}, "mean_difference": -0.28, "mean_absolute_difference_as_percent_of_the_mean_size": 3.1, "mean_absolute_difference_in_changes_between_members_as_percent_of_their_mean_size": 12.2}, "r²SCAN-D4 against ωB97M-V": {"on_each_member's_sign": {"agree": 3, "disagree": 0}, "on_each_pair's_order": {"agree": 3, "disagree": 0}, "mean_difference": -0.767, "mean_absolute_difference_as_percent_of_the_mean_size": 8.4, "mean_absolute_difference_in_changes_between_members_as_percent_of_their_mean_size": 15.3}, "B2GP-PLYP-D3(BJ) against ωB97M-V": {"on_each_member's_sign": {"agree": 3, "disagree": 0}, "on_each_pair's_order": {"agree": 3, "disagree": 0}, "mean_difference": 0.0367, "mean_absolute_difference_as_percent_of_the_mean_size": 2.7, "mean_absolute_difference_in_changes_between_members_as_percent_of_their_mean_size": 24.7}}}, {"quantity": "the adiabatic ionisation energy, in eV", "methods_and_checks": ["Single points in PySCF, in a triple-zeta basis with diffuse functions (quadruple zeta for CCSD(T)), on ωB97X-D3(BJ) structures, with a shared spin–orbit shift and, unless the value is vertical, zero-point energy. A member may never have been made. Each ion has the lowest form that any start reached. Other isomers weren't searched for, and may lie lower. The check that follows covers only the members that are marked as within it. On 23 measured adiabatic ionisation energies of transition metals' compounds (small oxides, carbonyls, Cp compounds and three monofluorides), ωB97M-V is off by a mean of 0.22 eV (2.9%), which passes the limit of 5% that was set beforehand, as do its trends."], "members": [{"member": "Ni(OH)2", "ωB97M-V": 10.25, "PBE0-D3(BJ)": 9.98, "r²SCAN-D4": 9.71, "B2GP-PLYP-D3(BJ)": 10.73, "CCSD(T)": 10.38}, {"member": "Ni(OH)(acac)", "note": "In r²SCAN-D4 the adiabatic ionisation energy is above the vertical one, by up to 0.26 eV in electronic energy, which a method's own lowest structures and states couldn't give. These are single points on ωB97X-D3(BJ)'s, so at least one of the two values is poor there. The quartet of Ni(OH)(acac)⁺ lies too close to its doublet to be sure of its spin. Its own record has more doubts.", "ωB97M-V": 8.49, "PBE0-D3(BJ)": 8.45, "r²SCAN-D4": 8.41, "B2GP-PLYP-D3(BJ)": 8.59}, {"member": "Ni(acac)2", "note": "The methods disagree on the spin of Ni(acac)2: the triplet is lower in B2GP-PLYP-D3(BJ), by up to 0.16 eV. The relaxed Ni(acac)2 is taken as the singlet in every method. The methods disagree on the spin of Ni(acac)2⁺: the quartet is lower in B2GP-PLYP-D3(BJ), by up to 0.14 eV. The relaxed Ni(acac)2⁺ is taken as the doublet in every method. Its own record has more doubts.", "ωB97M-V": 7.85, "PBE0-D3(BJ)": 7.66, "r²SCAN-D4": 7.21, "B2GP-PLYP-D3(BJ)": 7.92}], "agreement": {"margin": 0.05, "all methods": {"on_each_member's_sign": {"agree": 3, "disagree": 0}, "on_each_pair's_order": {"agree": 3, "disagree": 0}}, "PBE0-D3(BJ) against ωB97M-V": {"on_each_member's_sign": {"agree": 3, "disagree": 0}, "on_each_pair's_order": {"agree": 3, "disagree": 0}, "mean_difference": -0.167, "mean_absolute_difference_as_percent_of_the_mean_size": 1.9, "mean_absolute_difference_in_changes_between_members_as_percent_of_their_mean_size": 9.6}, "r²SCAN-D4 against ωB97M-V": {"on_each_member's_sign": {"agree": 3, "disagree": 0}, "on_each_pair's_order": {"agree": 3, "disagree": 0}, "mean_difference": -0.42, "mean_absolute_difference_as_percent_of_the_mean_size": 4.7, "mean_absolute_difference_in_changes_between_members_as_percent_of_their_mean_size": 23.3}, "B2GP-PLYP-D3(BJ) against ωB97M-V": {"on_each_member's_sign": {"agree": 3, "disagree": 0}, "on_each_pair's_order": {"agree": 3, "disagree": 0}, "mean_difference": 0.217, "mean_absolute_difference_as_percent_of_the_mean_size": 2.4, "mean_absolute_difference_in_changes_between_members_as_percent_of_their_mean_size": 17.1}}}, {"quantity": "the adiabatic electron affinity, in eV", "methods_and_checks": ["Single points in PySCF, in a triple-zeta basis with diffuse functions (quadruple zeta for CCSD(T)), on ωB97X-D3(BJ) structures, with a shared spin–orbit shift and, unless the value is vertical, zero-point energy. A member may never have been made. Each ion has the lowest form that any start reached. Other isomers weren't searched for, and may lie lower. The check that follows covers only the members that are marked as within it. On 36 measured adiabatic electron affinities of transition metals' compounds (mostly oxides and carbonyls, with only two halides), ωB97M-V is off by a mean of 0.20 eV (9.8%), which passes the limit of 12% that was set beforehand, as do its trends."], "members": [{"member": "Ni(OH)2", "note": "In the reference determinant of B2GP-PLYP-D3(BJ), Ni(OH)2⁻ is a mixture of spins (⟨S²⟩ is 1.22, against 0.75 for a pure doublet), which makes B2GP-PLYP-D3(BJ) less sure.", "ωB97M-V": 1.62, "PBE0-D3(BJ)": 1.53, "r²SCAN-D4": 1.54, "B2GP-PLYP-D3(BJ)": 1.58, "CCSD(T)": 1.76}, {"member": "Ni(OH)(acac)", "note": "In the reference determinant of B2GP-PLYP-D3(BJ), Ni(OH)(acac)⁻ is a mixture of spins (⟨S²⟩ is 1.24, against 0.75 for a pure doublet), which makes B2GP-PLYP-D3(BJ) less sure.", "ωB97M-V": 1.14, "PBE0-D3(BJ)": 1.05, "r²SCAN-D4": 1.1, "B2GP-PLYP-D3(BJ)": 1.0}, {"member": "Ni(acac)2", "note": "The methods disagree on the spin of Ni(acac)2: the triplet is lower in B2GP-PLYP-D3(BJ), by up to 0.16 eV. The relaxed Ni(acac)2 is taken as the singlet in every method. The double hybrid lies 0.64 eV outside the other functionals' range for this value. Either side may be wrong, as where one determinant describes a species badly. Its own record has more doubts.", "ωB97M-V": 0.95, "PBE0-D3(BJ)": 0.91, "r²SCAN-D4": 0.81, "B2GP-PLYP-D3(BJ)": 1.59}], "agreement": {"margin": 0.05, "all methods": {"on_each_member's_sign": {"agree": 3, "disagree": 0}, "on_each_pair's_order": {"agree": 1, "disagree": 1, "too_close_to_tell": 1}}, "PBE0-D3(BJ) against ωB97M-V": {"on_each_member's_sign": {"agree": 3, "disagree": 0}, "on_each_pair's_order": {"agree": 3, "disagree": 0}, "mean_difference": -0.0733, "mean_absolute_difference_as_percent_of_the_mean_size": 5.9, "mean_absolute_difference_in_changes_between_members_as_percent_of_their_mean_size": 7.5}, "r²SCAN-D4 against ωB97M-V": {"on_each_member's_sign": {"agree": 3, "disagree": 0}, "on_each_pair's_order": {"agree": 3, "disagree": 0}, "mean_difference": -0.0867, "mean_absolute_difference_as_percent_of_the_mean_size": 7.0, "mean_absolute_difference_in_changes_between_members_as_percent_of_their_mean_size": 14.9}, "B2GP-PLYP-D3(BJ) against ωB97M-V": {"on_each_member's_sign": {"agree": 3, "disagree": 0}, "on_each_pair's_order": {"agree": 1, "disagree": 1, "too_close_to_tell": 1}, "mean_difference": 0.153, "mean_absolute_difference_as_percent_of_the_mean_size": 22.1, "mean_absolute_difference_in_changes_between_members_as_percent_of_their_mean_size": 116.4}}}, {"quantity": "the peak of the total cross section for ionisation by electrons, in Å²", "methods_and_checks": ["The binary-encounter-Bethe (BEB) model, on PySCF's Hartree–Fock orbitals with its threshold moved to DFT's ionisation energy, or on G₀W₀'s levels from ωB97X-D3(BJ). Both have core potentials beyond Ne. On 1 measured peak cross section of a transition metal's compound, BEB on Hartree–Fock's levels is off by 0.30 Å² (2.0%), but that is too few to judge."], "members": [{"member": "Ni(OH)2", "BEB on Hartree–Fock's levels": 6.48, "BEB on G₀W₀'s levels": 7.74}, {"member": "Ni(OH)(acac)", "BEB on Hartree–Fock's levels": 17.1, "BEB on G₀W₀'s levels": 20.4}, {"member": "Ni(acac)2", "note": "The methods disagree on the spin of Ni(acac)2: the triplet is lower in B2GP-PLYP-D3(BJ), by up to 0.16 eV. The relaxed Ni(acac)2 is taken as the singlet in every method. In ωB97M-V, Ni(acac)2 is a mixture of spins (⟨S²⟩ is 0.26, against 0.00 for a pure singlet), and no energy is corrected for that.", "BEB on Hartree–Fock's levels": 29.1, "BEB on G₀W₀'s levels": 35.5}], "agreement": {"BEB on G₀W₀'s levels against BEB on Hartree–Fock's levels": {"on_each_member's_sign": {"agree": 3, "disagree": 0}, "on_each_pair's_order": {"agree": 3, "disagree": 0}, "mean_difference": 3.65, "mean_absolute_difference_as_percent_of_the_mean_size": 20.8, "mean_absolute_difference_in_changes_between_members_as_percent_of_their_mean_size": 22.7}}}, {"quantity": "the mean static electronic polarisability, in Å³", "methods_and_checks": ["ωB97M-V without its VV10 term, in PySCF, with all electrons in x2c-TZVPPall and diffuse functions. The polarisability is the electronic part alone, from the dipole in small static fields. The check that follows covers only the members that are marked as within it. On 16 measured polarisabilities (of hydrides, halides, three metallocenes and OsO4), ωB97M-V is off by a mean of 0.31 Å³ (3.6%), which passes the limit of 6% that was set beforehand, as do its trends."], "members": [{"member": "Ni(OH)2", "ωB97M-V": 5.28}, {"member": "Ni(OH)(acac)", "ωB97M-V": 15.1}, {"member": "Ni(acac)2", "note": "The methods disagree on the spin of Ni(acac)2: the triplet is lower in B2GP-PLYP-D3(BJ), by up to 0.16 eV. The relaxed Ni(acac)2 is taken as the singlet in every method. In ωB97M-V, Ni(acac)2 is a mixture of spins (⟨S²⟩ is 0.26, against 0.00 for a pure singlet), and no energy is corrected for that.", "ωB97M-V": 25.4}]}]}